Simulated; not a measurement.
{"material": "A free film of polar orthorhombic (Pca2₁) HfO2 with (111) faces, 5 layers of cations thick, at its crystal's own lattice, with 1 × (F⁻ added on the polarisation's positive face and O replaced by F on its negative one) in the cell", "series": ["A free film of polar orthorhombic (Pca2₁) HfO2 with (111) faces, 5 layers of cations thick, at its crystal's own lattice. What changes is what cancels the polarisation's bound charge.", "A free film of a compound in the phase polar orthorhombic (Pca2₁) with (111) faces, 5 layers of cations thick, at its crystal's own lattice, with 1 × (F⁻ added on the polarisation's positive face and O replaced by F on its negative one) in the cell. What changes is the compound.", "A free film of polar orthorhombic (Pca2₁) HfO2 with (111) faces, at its crystal's own lattice, with 1 × (F⁻ added on the polarisation's positive face and O replaced by F on its negative one) in the cell. What changes is the thickness.", "A free film of polar orthorhombic (Pca2₁) HfO2 with (111) faces, 5 layers of cations thick, at its crystal's own lattice, with n × (F⁻ added on the polarisation's positive face and O replaced by F on its negative one) in the cell. What changes is the number n."], "method": "Plane-wave PAW DFT in VASP 6.6.1, with static nuclei and a 600 eV cutoff, on a neutral periodic film of Hf20O39F2 with 14 Å of vacuum and a dipole correction. It was cut from the crystal's r²SCAN+rVV10 structure (indexed on a cell of 5.225, 5.015 and 5.038 Å at 90.0°, 90.0° and 90.0°), with a face of 7.108 × 7.242 Å at 60.8°. Energies are on a 1×2 k-mesh that is shifted off Γ. Levels are on a 2×2 one with Γ, which can miss a band's edge, and so are HSE06's energies, as differences from r²SCAN+rVV10's. One-shot HSE06 is HSE06's energy and levels on r²SCAN+rVV10's orbitals, without self-consistency. There is no vibrational energy, substrate or electrode. The learned potential PET-MAD, with an electrostatic term of ours, relaxed 768 arrangements of a face on 1 cut of the crystal, with the inside held, and then 34 whole films. It also relaxed 1 start made from the forms that like films take at another thickness or strain, in a smaller cell or in a like compound. With steps from PET-MAD, r²SCAN+rVV10 relaxed 2 structures, and this is the lowest that keeps the phase. The others ended +0.21 eV from it. No larger cell was searched, and no other phase unless this film or a like one fell into it. Every atom was free, with no symmetry. The other functionals' values are single points on that structure and on its crystal's. By our own marks, a film keeps its phase if at most a twentieth of its middle layers' bonds break, as few are new, and as vectors they lie within 0.35 Å of the crystal's on average. A bond that moves by over 1.2 Å counts as broken.", "known_errors": ["We have no measured energy for this sort of ending.", "The crystals' ionisation energies in HSE06, one-shot or self-consistent, against 9 from photoemission on oxides and GaN: 7% off on average (our mark is 10%), and 3 are too large in size; the changes between them are 71% off (mark 50%), and 24 of 27 go the right way. This missed our marks.", "A search with twice the effort, from another seed, found a lower form, by over 0.02 J/m², in 3 of 34 films with an ending or moved ions that keep their phase. The largest gain was 0.09 J/m², or 8% of their mean surface energy.", "The records give the forms so found, but a film with no such start may have missed as much.", "In PBEsol, Quantum ESPRESSO's energies for each area differ from VASP's by 1.1% on average, in 82 of our bare films.", "On average over the 348 of our bare HfO2 films that had both, one-shot HSE06 differs from self-consistent HSE06 by 0.3% in the energy for each area, +0.05 eV (+0.6%) in the ionisation energy and +0.13 eV (+2.5%) in the gap.", "Another code, our DFT code, with its own PAW files, puts the polar, antipolar and tetragonal crystals' r²SCAN+rVV10 energies over the monoclinic's within 2.1 meV per cation of VASP's, and within 3.5%."], "thickness_at_the_crystal's_density_nm": 1.47, "r²SCAN+rVV10_phase": "Of the 53 bonds that its middle has as cut, it has broken 0, and it has made 0 new. As vectors they lie 0.02 Å from the crystal's. The coordination there is 6.8. So it keeps its phase.", "energies": {"about": "The film's energy over that of its crystal and the gases, for the area of its two faces, so it's their mean. The cell takes up 2 HF and gives off 1 H2O, as free molecules at 0 K.", "surface_energy_J_per_m2": {"r²SCAN+rVV10": 1.12, "r²SCAN": 0.881, "PBEsol": 0.847, "LDA": 1.039, "one-shot HSE06": 0.786, "spread_as_percent_of_the_main_value": 30}, "the_compound's_usual_phase": "monoclinic (P2₁/c)", "the_film's_energy_over_that_phase's_crystal_and_the_gases_meV_per_cation": {"r²SCAN+rVV10": 358.9, "r²SCAN": 308.6, "PBEsol": 297.4, "LDA": 339.8, "one-shot HSE06": 292.3}, "its_own_crystal's_part_of_that_meV_per_cation": {"r²SCAN+rVV10": 44.8, "r²SCAN": 61.7, "PBEsol": 60.0, "LDA": 48.6, "one-shot HSE06": 71.9}, "energy_of_the_change_from_the_bare_film_eV": {"for": "each pair of charges", "r²SCAN+rVV10": -3.603, "r²SCAN": -3.481, "PBEsol": -3.225, "LDA": -3.532, "one-shot HSE06": -3.199, "methods_agree_on_the_sign": "yes"}}, "r²SCAN+rVV10_stress": {"about": "The film's stress beyond its crystal's, as the mean of its two faces. It's positive where a face would shrink, and x is along the cell's first axis.", "surface_stress_N_per_m": {"xx": 4.21, "yy": 3.29, "xy": 0.08}}, "r²SCAN+rVV10_polarisation": {"the_crystal's_bound_charge_by_formal_charges": "0.91 e on each face of the cell (33 μC/cm²), positive on the bottom", "opposite_charge_of_the_moved_ions_e": 1, "cations'_mean_shift_against_the_anions_along_x_y_and_the_normal_A": {"in_the_crystal": [0.204, -0.114, -0.168], "in_the_film's_middle": [0.201, -0.119, -0.181]}, "about_that_shift": "The film's is the crystal's, plus the mean change in each middle cation's offset from the centre of the 8 anions that are its nearest in the unstrained crystal. ", "that_shift_in_the_middle_along_the_crystal's_as_percent_of_it": 103}, "levels_eV": {"the_top's_vacuum_over_the_bottom's": {"r²SCAN+rVV10": -0.65, "r²SCAN": -0.66, "PBEsol": -0.59, "LDA": -0.57}, "about_the_edges": "Against the vacuum beside each face. The film's own edges are its last filled and first empty levels, wherever in the film they lie. The crystal's edges are those of the bulk, placed by the mean potential at the middle layers' cations, so they leave out surface states and confinement.", "the_film's_own_edges": {"r²SCAN+rVV10": {"top": {"ionisation_energy": 6.95, "electron_affinity": 2.29}, "bottom": {"ionisation_energy": 7.61, "electron_affinity": 2.94}, "gap": 4.67}, "one-shot HSE06": {"top": {"ionisation_energy": 7.71, "electron_affinity": 1.79}, "bottom": {"ionisation_energy": 8.37, "electron_affinity": 2.45}, "gap": 5.92}}, "the_crystal's_edges": {"r²SCAN+rVV10": {"top": {"ionisation_energy": 7.28, "electron_affinity": 2.3}, "bottom": {"ionisation_energy": 7.94, "electron_affinity": 2.96}, "gap": 4.98}, "one-shot HSE06": {"top": {"ionisation_energy": 8.03, "electron_affinity": 1.8}, "bottom": {"ionisation_energy": 8.69, "electron_affinity": 2.46}, "gap": 6.23}}, "change_in_the_crystal's_ionisation_energy_from_the_bare_film_as_the_faces'_mean": {"r²SCAN+rVV10": 0.21, "one-shot HSE06": 0.21, "methods_agree_on_the_sign": "yes"}}, "r²SCAN+rVV10_structure": {"about": "Coordinations are Hoppe's effective ones, with their weighted bond lengths. An anion's charge is Bader's, with its hydrogens'. A face's anions are those down to 1.2 Å under its outer layer of cations.", "space_group_within_0.05_A": "P1", "its_cut_leaves_two_like_faces": false, "the_crystal": {"coordination": 6.8, "bond_A": 2.131, "bader_charge_e": 2.67, "anions": ["4 O on 3 cations at 2.10 Å, -1.32 e", "4 O on 4 cations at 2.17 Å, -1.34 e"]}, "layers_of_cations_from_the_top": {"coordination": [5.9, 6.8, 6.8, 6.8, 5.9], "bond_A": [2.105, 2.13, 2.131, 2.13, 2.112], "bader_charge_e": [2.65, 2.67, 2.66, 2.66, 2.65]}, "spacings_between_them_A": [2.927, 2.943, 2.936, 2.942], "their_changes_from_the_crystal's_percent": [-0.4, 0.2, -0.1, 0.1], "each_face's_anions_and_any_foreign_ones_inside": {"top": ["1 F on 2 cations at 2.16 Å, -0.78 e", "1 O on 2 cations at 1.99 Å, -1.27 e", "4 O on 3 cations at 2.14 Å, -1.33 e", "2 O on 4 cations at 2.17 Å, -1.33 e"], "bottom": ["1 F on 1 cation at 1.94 Å, -0.73 e", "1 O on 2 cations at 1.98 Å, -1.25 e", "4 O on 3 cations at 2.15 Å, -1.33 e", "2 O on 4 cations at 2.17 Å, -1.35 e"]}, "cell_A": [[7.108, 0.0, 0.0], [3.538, 6.319, 0.0], [0.0, 0.0, 28.6]], "fractional_positions": {"F": "0.2497 0.2637 0.7544; 0.5092 0.7175 0.2456", "O": "0.7350 0.9626 0.7433; 0.3058 0.8641 0.7366; 0.7933 0.3347 0.7348; 0.1415 0.6376 0.7198; 0.6662 0.6850 0.6921; 0.1283 0.1828 0.6797; 0.5043 0.2712 0.6793; 0.9277 0.9509 0.6516; 0.3947 0.6495 0.6413; 0.9847 0.5442 0.6372; 0.4709 0.9934 0.6329; 0.7993 0.3382 0.6148; 0.3264 0.3635 0.5894; 0.7913 0.8603 0.5785; 0.1742 0.9500 0.5757; 0.5811 0.6344 0.5482; 0.0475 0.3425 0.5391; 0.6463 0.2263 0.5351; 0.1298 0.6786 0.5294; 0.4580 0.0217 0.5127; 0.9877 0.0465 0.4870; 0.4503 0.5398 0.4749; 0.8265 0.6394 0.4726; 0.2386 0.3159 0.4455; 0.7050 0.0293 0.4373; 0.3092 0.9084 0.4324; 0.7902 0.3630 0.4263; 0.1176 0.7054 0.4112; 0.6478 0.7306 0.3829; 0.1086 0.2233 0.3719; 0.4885 0.3210 0.3693; 0.8895 0.0017 0.3455; 0.3568 0.7178 0.3353; 0.9713 0.5881 0.3289; 0.4453 0.0470 0.3244; 0.7703 0.3954 0.3003; 0.3051 0.4052 0.2760; 0.7720 0.9095 0.2703; 0.1067 0.0292 0.2698", "Hf": "0.9770 0.9972 0.7181; 0.9825 0.4717 0.7094; 0.4696 0.0163 0.7091; 0.4681 0.5467 0.7088; 0.6604 0.6749 0.6135; 0.6454 0.1648 0.6120; 0.1404 0.2144 0.6073; 0.1269 0.7062 0.6033; 0.3211 0.3551 0.5112; 0.3099 0.8432 0.5073; 0.7975 0.9015 0.5051; 0.7865 0.3892 0.5008; 0.9806 0.0387 0.4094; 0.9677 0.5303 0.4044; 0.4570 0.5859 0.4013; 0.4484 0.0717 0.3985; 0.6407 0.7296 0.3041; 0.6210 0.2112 0.3020; 0.1214 0.2648 0.3012; 0.0991 0.7762 0.2949"}}, "run_times": ["a crystal's r²SCAN+rVV10 relaxation in VASP, with steps from PET-MAD (12 atoms): 430 s on 8 vCPUs (AMD EPYC).", "a search of the faces with the learned potential PET-MAD, 5 runs (60 to 61 atoms): 231 to 539 s each on 16 vCPUs (AMD EPYC, Intel Xeon).", "a film's r²SCAN+rVV10 relaxation in VASP, with steps from PET-MAD, 5 runs (60 to 61 atoms): 624 to 1,072 s each on 16 vCPUs (AMD EPYC, Intel Xeon).", "relaxations with the learned potential PET-MAD, 3 runs (60 to 61 atoms): 42 to 81 s each on 8 vCPUs (AMD EPYC, Intel Xeon).", "a film's single points in VASP, in r²SCAN+rVV10, r²SCAN, PBEsol and the LDA, with Bader's charges by critic2, 2 runs (60 to 61 atoms): 958 to 1,044 s each on 16 vCPUs (AMD EPYC, Intel Xeon).", "a film's one-shot HSE06 single point in VASP, after one in r²SCAN+rVV10, 2 runs (60 to 61 atoms): 1,053 to 1,587 s each on 16 vCPUs (AMD EPYC, Intel Xeon).", "a crystal's single points in VASP, in r²SCAN+rVV10, r²SCAN, PBEsol and the LDA, with Bader's charges by critic2, 2 runs (12 atoms): 207 to 257 s each on 8 vCPUs (AMD EPYC).", "a crystal's one-shot HSE06 single point in VASP, after one in r²SCAN+rVV10, 3 runs (12 atoms): 124 to 188 s each on 8 vCPUs (AMD EPYC).", "a crystal's r²SCAN+rVV10 relaxation in VASP, with steps from PET-MAD (12 atoms): 473 s on 16 vCPUs (AMD EPYC).", "a crystal's single points in VASP, in r²SCAN+rVV10, r²SCAN, PBEsol and the LDA, with Bader's charges by critic2 (12 atoms): 176 s on 16 vCPUs (AMD EPYC).", "a molecule's r²SCAN+rVV10 relaxation in VASP, and its single points in the other functionals, 2 runs (2 to 3 atoms): 457 to 496 s each on 16 vCPUs (AMD EPYC)."]}